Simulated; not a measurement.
{"formula": "SrMn2As2", "space_group": "P-3m1", "property": "relaxed structure and ground state", "method": {"name": "r²SCAN+D4", "program": "dft", "in_general": "The crystal is relaxed with density functional theory in a plane-wave PAW code, using r²SCAN+D4, with spin. That is r²SCAN, a meta-GGA functional, with the D4 correction for dispersion forces. DFT starts from a learned potential's guess (PET-MAD or PET-OMat) where that lies near the starting structure, and from the starting structure too where the guess goes far. A few collinear magnetic orders are tried wherever a moment survives, and the relaxation keeps the starting symmetry unless such an order lowers it. All this is at 0 K, for perfectly ordered crystals, without zero-point energy, spin–orbit coupling or a Hubbard U. D4 adds an attraction between pairs of atoms, whose strength goes by their elements, their numbers of neighbours and their estimated charges, and a term for triples. For many elements the pairs' strength can change abruptly with the number of neighbours, which put steps of up to 40 meV per atom in the energies of their measured crystals as we scaled the cells. Such steps turned up with Be, Na, Mg, K, Ca, Cr, Mn, Fe, Co, Ni, Rb, Sr, Tc, Ru, Pd, In, Sn, Cs, Ba, Eu, Re, Os, Tl and Pb, though seldom with some of them. Smaller ones, of up to about 7 meV per atom, also turned up with some of the other elements, most often Mo and W."}, "notes": ["The dispersion term of r²SCAN+D4 can change abruptly with an atom's number of neighbours. As we scaled measured crystals' cells, this put steps of up to 36 meV per atom in the energies of some with Mn, and of up to 14 meV per atom in the energies of some with Sr. We didn't check this crystal or its elements' references for such a step. One could make its cell and energy wrong."], "caution": "Some of these results are doubtful; see the notes after them.", "values": {"volume_Å3_per_atom": 23.46, "density_g_per_cm3": 4.92, "formation_energy_eV_per_atom": -0.937, "band_gap_eV": 0.43, "least_direct_gap_eV": 1.37, "magnetic_order": "antiferromagnetic", "net_spin_moment_μB_per_formula_unit": 0.0, "largest_atomic_spin_moment_μB": 4.1}, "structure": {"cell": {"a": 4.305, "c": 7.308}, "sites": [["Sr", "1a", 0, 0, 0], ["Mn", "2d", "1/3", "2/3", 0.3818], ["As", "2d", "1/3", "2/3", 0.7291]], "relaxed_in": "r²SCAN+D4", "starting_structure": "a calculated one from the Materials Project", "before_relaxation": {"space_group": "P-3m1", "cell": {"a": 4.076, "c": 7.351}, "sites": [["Sr", "1a", 0, 0, 0], ["Mn", "2d", "1/3", "2/3", 0.3877], ["As", "2d", "1/3", "2/3", 0.718]]}}, "notes_on_the_results": {"notes": ["Relaxed SrMn₂As₂: space group P-3m1, 5 atoms in the primitive cell, 23.46 Å³ per atom, 4.92 g/cm³", "Neighbours: Sr has 6 As at 3.18 Å [SrAs₆ octahedron, angles 85 to 95°]. Mn has 4 As (1 at 2.54 and 3 at 2.61 Å) and 3 Mn at 3.03 Å [MnAs₄ tetrahedron]. As has 4 Mn (1 at 2.54 and 3 at 2.61 Å) and 3 Sr at 3.18 Å. The shortest Sr–Mn distance is 3.74 Å.", "Formation energy: −0.937 eV per atom, from fcc Sr (space group Fm-3m, ferromagnetic in r²SCAN+D4, unlike the real metal; the moments lower it by about 8 meV per atom), antiferromagnetic δ-Mn (space group Im-3m, not its usual form) and grey As (space group R-3m).", "Magnetism: antiferromagnetic, with no net moment. Spins are opposed in all of the Mn–Mn pairs at 3.03 Å and in none at 4.30 Å. The spins form alternating (001) layers, 1.7 to 5.6 Å apart. The moments within atomic spheres, whose radii are about 0.4 of each atom's shortest bond and so grow with it, are Mn ±4.10 μB.", "This is the lowest state found from ten collinear starts. On the structure relaxed from parallel spins, rougher runs with fewer k-points give the states these energies in meV per Mn, by the share of Mn–Mn pairs that are opposed: this order (all at 3.13 Å, all at 5.35 Å and all at 6.00 Å), −269; 2/3 at 3.13 Å, 1/3 at 5.35 Å and 1/3 at 6.00 Å, −260; 2/3 at 3.13 Å, 1/3 at 5.35 Å and 2/3 at 6.00 Å, −259; all at 3.13 Å, all at 5.35 Å and none at 6.00 Å, −259; parallel, 0. With each relaxed and with the full k-points, this state lies 308 meV per Mn below parallel spins. The list leaves out further states, from −255 up. In the list, the state at 0 is a metal.", "By our own fit to the orders' energies, the couplings compete. So a non-collinear order, which this search leaves out, may be lower.", "Band gap (r²SCAN+D4): 0.43 eV, indirect, from Γ to M. The least direct gap is 1.37 eV, at a point near k = (0.09, 0.01, 0.01). Here k is in the reciprocal axes of the conventional cell."], "on_the_method": {"caveats": ["By our own fit to the orders' energies, the couplings compete. So a non-collinear order, which this search leaves out, may be lower."]}}, "run_times": {"this_calculation": ["The learned potential PET-OMat, first guess at the structure, which DFT may not use (5 atoms): 8 s on 4 vCPUs (Intel Xeon).", "r²SCAN+D4 single point, 9 runs (spin-polarised): from 6 s (5 atoms, 144 k-points) to 11 s (5 atoms, 972 k-points) on 4 vCPUs (AMD EPYC), summing to 67 s.", "r²SCAN+D4 single point, 6 runs (spin-polarised, light settings): from 6 s (10 atoms, 160 k-points) to 17 s (10 atoms, 256 k-points) on 16 vCPUs, summing to 58 s.", "r²SCAN+D4 relaxation, 2 runs (5 atoms, spin-polarised): 8 s (375 k-points, 4 steps) and 9 s (405 k-points, 6 steps) on 16 vCPUs (Intel Xeon).", "r²SCAN+D4 relaxation (5 atoms, 196 k-points, spin-polarised, 6 steps): 12 s on 4 vCPUs (AMD EPYC).", "r²SCAN+D4 single point with band energies, 5 runs (5 atoms, 375 k-points, spin-polarised): from 10 s (bands at 27 k-points) to 21 s (bands at 139 k-points) on 4 vCPUs (AMD EPYC), summing to 63 s.", "Together these used 30 vCPU-minutes."]}}